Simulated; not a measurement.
{"formula": "Mg30NiFeO32", "space_group": "P4/mmm", "property": "magnetic ground state among collinear orders", "method": {"name": "r²SCAN+U (U = 2.4 eV on Ni and 2.5 eV on Fe)", "program": "dft", "known_error": "On oxides and halides with a U in our tests, it told rightly whether a magnet has a net moment or is an antiferromagnet in 158 of 184, missed measured ordered moments by 0.3 μB on average, and gave an order to 10 of 11 that really have none. Its competing phases and elements may have used any of our builds. Put on one zero, their energies agreed within 0.13 meV per atom in nine of ten, but about one magnetic run in fifty ended in another state."}, "notes": ["The moments are spins alone, and a site's is that within a sphere whose radius is about 0.4 of its atom's shortest bond.", "A label such as O6 counts that element's sites, in the structure's order.", "In our tests on oxides, the gap in r²SCAN with a U missed measured ones by 0.5 eV on average, and was about as often too wide as too narrow."], "caution": "Some of these results are doubtful; see the notes after them.", "structure": {"cell": {"a": 8.425, "c": 8.403}, "sites": [["Mg", "1a", 0, 0, 0], ["Mg", "1b", 0, 0, 0.5], ["Mg", "2e", 0, 0.5, 0.5], ["Mg", "2f", 0, 0.5, 0], ["Mg", "4j", 0.2505, 0.2505, 0], ["Mg", "4k", 0.2503, 0.2503, 0.5], ["Mg", "8s", 0.2499, 0, 0.2501], ["Mg", "8t", 0.2492, 0.5, 0.2495], ["Ni", "1c", 0.5, 0.5, 0], ["Fe", "1d", 0.5, 0.5, 0.5], ["O", "2g", 0, 0, 0.2496], ["O", "2h", 0.5, 0.5, 0.2509], ["O", "4i", 0, 0.5, 0.2487], ["O", "4l", 0.2501, 0, 0], ["O", "4m", 0.2492, 0, 0.5], ["O", "4n", 0.2493, 0.5, 0], ["O", "4o", 0.2434, 0.5, 0.5], ["O", "8r", 0.2505, 0.2505, 0.2498]], "relaxed_in": "r²SCAN+U (U = 2.4 eV on Ni and 2.5 eV on Fe)", "starting_structure": "a calculated one from the Materials Project"}, "values": {"magnetic_order": "ferrimagnetic", "kind_of_order_is_decided_in_this_method": false, "net_moment_μB_per_formula_unit": 2.0, "magnetisation_T": 0.039, "site_moments_μB": {"Ni": -1.68, "Fe": 3.42, "O6": -0.04, "O7": 0.03}, "list_of_orders": [{"order": "the ground state's order (spins opposed in all of the Fe–Ni pairs at 4.20 Å and none of the Ni–Ni pairs at 8.42 Å)", "energy_meV_per_magnetic_atom": -39}, {"order": "spins opposed in all of the Fe–Ni pairs at 4.20 Å and half of the Ni–Ni pairs at 8.42 Å", "energy_meV_per_magnetic_atom": -39}, {"order": "spins opposed in all of the Fe–Ni pairs at 4.20 Å and all of the Ni–Ni pairs at 8.42 Å", "energy_meV_per_magnetic_atom": -39}, {"order": "parallel spins", "energy_meV_per_magnetic_atom": 0}]}, "ground_state": {"method": "r²SCAN+U", "program": "dft", "energy_above_hull_meV_per_atom": 5}, "notes_on_the_results": {"notes": ["By their coarse meshes of k-points, the list's energies can be several meV off.", "The lowest calculated mixture of competing phases rests on the fitted energy of Ni, with which that metal's compounds are usually off by 0.1 eV for each of its atoms, and seldom by over 0.3. Alloys and other metal-rich compounds of Ni are left out in r²SCAN+U, and one of them might lower the mixture.", "The magnetic order is undecided, since the lowest states are too close to rank with confidence. One of them has opposed spins and no net moment, and the values are for another. Spins are opposed in all of the Fe–Ni pairs at 4.20 Å. The pairs that O bridges at over 140° are Fe–O–Ni at 4.20 Å (180°), all opposed.", "This is the lowest state found from ten collinear starts. The list's distances and energies, per Ni or Fe atom, are from rougher runs with fewer k-points, on the structure relaxed from parallel spins. With the full k-points, and relaxed only where that promised a gain, this state lies 39 meV per Ni or Fe atom below parallel spins. Relaxing this order promised next to no gain, so its structure is the one to which the parallel start relaxed. The list leaves out further states, from −20 up.", "The electrons with a U may settle in several states, and this is the lowest that a search found in this cell."]}}